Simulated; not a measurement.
{"formula": "V4W3Mo", "space_group": "Pmmm", "property": "relaxed structure and formation energy", "method": {"name": "r²SCAN", "program": "dft", "known_error": "On alloys and other crystals with few anions or none in our tests, it missed measured formation enthalpies by 0.05 eV per atom and volumes by 1.5% on average. Its competing phases and elements may have used any of our builds. Put on one zero, their energies agreed within 0.13 meV per atom in nine of ten, but about one magnetic run in fifty ended in another state."}, "notes": ["A learned potential took the relaxation's first steps, and DFT finished it. No distortion of lower symmetry was looked for, except any that an order of spins or orbitals brings, so the crystal may be unstable against one.", "The values with spin–orbit coupling rest on a further run, with no atom moved. All the others leave it out.", "The hull is built from a list of measured and predicted phases of these elements, in the same method. Most of those were relaxed by a learned potential and then loosely by DFT, which in a few left the potential's cell as it was.", "In our tests the cohesive energies of 22 transition metals missed by 0.4 eV per atom on average, and a compound carries its elements' errors in proportion.", "The states at the Fermi level are averaged over about 0.1 eV.", "A label such as V1 counts that element's sites, in the structure's order.", "The formation energy is relative to bcc V, bcc W and bcc Mo.", "Our list of phases has no other structure of this formula, so none was compared."], "structure": {"cell": {"a": 3.067, "b": 4.332, "c": 8.658}, "sites": [["V", "1a", 0, 0, 0], ["V", "1c", 0, 0, 0.5], ["V", "2r", 0, 0.5, 0.2513], ["W", "1f", 0.5, 0.5, 0], ["W", "2s", 0.5, 0, 0.2493], ["Mo", "1h", 0.5, 0.5, 0.5]], "relaxed_in": "r²SCAN", "before_relaxation": {"source": "a calculated one from the Alexandria database", "space_group": "Pmmm", "cell": {"a": 3.087, "b": 4.355, "c": 8.707}, "sites": [["V", "1a", 0, 0, 0], ["V", "1c", 0, 0, 0.5], ["V", "2r", 0, 0.5, 0.251], ["W", "1f", 0.5, 0.5, 0], ["W", "2s", 0.5, 0, 0.2496], ["Mo", "1h", 0.5, 0.5, 0.5]]}}, "values": {"formation_energy_eV_per_atom": -0.092, "energy_above_hull_meV_per_atom": 7, "cohesive_energy_eV_per_atom": 6.12, "band_gap_eV": 0.0, "states_at_fermi_level_per_eV_per_atom": 0.79, "unenhanced_sommerfeld_coefficient_mJ_per_K2_per_mol_of_atoms": 1.87, "density_g_per_cm3": 12.29, "volume_Å3_per_atom": 14.38, "magnetic_order": "none", "formation_energy_with_spin_orbit_eV_per_atom": -0.086, "band_gap_with_spin_orbit_eV": 0.0, "states_at_fermi_level_with_spin_orbit_per_eV_per_atom": 0.77, "dimensions_of_bonding": 3, "is_polar": false, "nearest_neighbours_Å": {"V–Mo": 2.64, "V–W": 2.65}, "neighbours": {"V1": "8 W at 2.65 Å and 6 V at 3.07 Å", "V2": "4 Mo at 2.65 Å, 4 W at 2.66 Å and 6 V (4 at 3.05 and 2 at 3.07 Å)", "V3": "2 Mo at 2.64 Å, 6 W (4 at 2.65 and 2 at 2.66 Å) and 6 V (2 at 3.05 and 4 at 3.07 Å)", "W1": "8 V (4 at 2.65 and 4 at 2.66 Å) and 6 W (4 at 3.06 and 2 at 3.07 Å)", "W2": "8 V (6 at 2.65 and 2 at 2.66 Å), 4 W (2 at 3.06 and 2 at 3.07 Å) and 2 Mo at 3.07 Å", "Mo": "8 V (4 at 2.64 and 4 at 2.65 Å), 4 W at 3.07 Å and 2 Mo at 3.07 Å"}, "lowest_mixture_of_other_formulas": [{"formula": "V4W5", "space_group": "C2/m", "share_of_atoms": 0.675, "formation_energy_eV_per_atom": -0.09, "structure_is_from": "OQMD"}, {"formula": "V3Mo2", "space_group": "R-3m", "share_of_atoms": 0.31, "formation_energy_eV_per_atom": -0.121, "structure_is_by_analogy": true}, {"formula": "V14Mo", "space_group": "P-1", "share_of_atoms": 0.015, "formation_energy_eV_per_atom": -0.04, "structure_is_from": "our own calculations"}], "energy_above_that_mixture_meV_per_atom": 7}, "notes_on_the_results": {"notes": ["The relaxed crystal is itself among the listed phases, one from Alexandria.", "No lower state came from starting with parallel or opposed spins."]}, "run_times": {"relaxation_and_ground_state": ["The learned potential PET-OMat, first guess at the structure, which DFT may not use (8 atoms): 7 s on 4 vCPUs (Intel Xeon).", "r²SCAN single point, 10 runs (8 atoms): from 10 s (288 k-points, light settings) to 28 s (288 k-points, spin-polarised, light settings) on 4 vCPUs (AMD EPYC), summing to 2.7 min.", "r²SCAN single point, 2 runs (16 atoms, 144 k-points, spin-polarised, light settings): 12 to 14 s each on 16 vCPUs (AMD EPYC).", "r²SCAN relaxation, 2 runs (8 atoms, 5 steps): 10 s (324 k-points) and 14 s (704 k-points) on 16 vCPUs (AMD EPYC).", "r²SCAN single point with band energies (8 atoms, 420 k-points, bands at 336 k-points): 8 s on 16 vCPUs (AMD EPYC).", "r²SCAN single point with density of states (8 atoms, 216 k-points, 1,728-point k-mesh for the density of states): 6 s on 16 vCPUs (AMD EPYC).", "r²SCAN+SOC single point with density of states (8 atoms, 216 k-points, 1,728-point k-mesh for the density of states): 26 s on 16 vCPUs (AMD EPYC).", "Together these used 35 vCPU-minutes."]}}